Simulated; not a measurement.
{"formula": "Gd5Ru2O12", "space_group": "C2/m", "property": "altermagnetism and spin splitting", "method": {"name": "r²SCAN", "program": "dft", "known_error": "Its classing of a given order agreed with a second analysis for all 137 antiferromagnets in our tests, so it is as sure as the calculated order and structure."}, "notes": ["These values belong to the calculated collinear order, which may well not be the real one, and another order would have others.", "The remaining notes are on the crystal's structure and ground state.", "r²SCAN can choose the wrong magnetic order, or give one to a crystal that really has none."], "caution": "The crystal's structure or ground state is in some doubt; see the notes after the results.", "values": {"is_altermagnet": false, "largest_spin_moment_within_a_sphere_μB": 6.86}, "structure": {"cell": {"a": 12.471, "b": 5.847, "c": 7.428, "beta": 107.47}, "sites": [["Gd", "2a", 0, 0, 0], ["Gd", "4i", 0.304, 0, 0.1412], ["Gd", "4i", 0.3097, 0, 0.6697], ["Ru", "4h", 0, 0.2356, 0.5], ["O", "4i", 0.0003, 0, 0.6901], ["O", "4i", 0.4996, 0, 0.3228], ["O", "8j", 0.1538, 0.2507, 0.0756], ["O", "8j", 0.162, 0.2564, 0.5811]], "relaxed_in": "r²SCAN", "starting_structure": "a calculated one from the Open Quantum Materials Database"}, "ground_state": {"method": "r²SCAN", "program": "dft", "energy_above_hull_meV_per_atom": 0, "magnetic_order": "antiferromagnetic"}, "notes_on_the_results": {"notes": ["In the calculated order, Ru spins are parallel out to 2.75 Å, and opposed in all of the Ru–Ru pairs at 3.09 Å. In the calculated order, Gd spins are opposed in all of the Gd2–Gd3 pairs at 3.52 Å and in half of the Gd2–Gd2 pairs at 3.61 Å. An element's sites are numbered as they come in the structure. The real crystal's pattern can be another.", "It isn't an altermagnet, since a translation takes one spin's atoms to the other's, which makes the two spins' bands the same at every k-point. None of the orders that were searched is one.", "The remaining notes are on the crystal's structure and ground state.", "Without a U, the gap in r²SCAN of a compound with moments on an open d shell can be several times too narrow.", "The ground state leaves out spin–orbit coupling, which is strong on Ru, and can change or remove the moments, and with them the order and any gap."]}}